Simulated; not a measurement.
{"material": "amorphous Ge₁₁Ga₈Se₈₁", "family": "infrared chalcogenide glasses", "design": {"base": "Se", "second": "Ge", "second_percent": 11, "third": "Ga", "third_percent": 8, "fourth": null, "fourth_percent": 0}, "nominal_atomic_percent": {"Ga": 8.0, "Ge": 11.0, "Se": 81.0}, "method": "A learned potential (a NEP) cooled 6 melts of about 100 atoms (starting temperature 1200 K) at 0.7 K/ps, under 0.3 GPa, and another, PET-MAD, annealed them. r²SCAN+rVV10 then relaxed each glass's atoms and volume at 0 K. The melts were cooled under a load, which was chosen to bring six trial glasses near their measured densities. So fast a quench leaves more disorder than a real glass has, and the composition may really crystallise or unmix. VASP then calculated the cells in r²SCAN+rVV10 at one k-point, without spin. A learned potential proposes how the ions follow a strain or a field, and directions in which it slides are pinned. That can leave one cell's modulus a fifth too high. The moduli are Voigt's averages, an upper bound. Neighbours are counted within 0.4 Å of the sum of their covalent radii but not across four-membered rings, and their means are over the atoms. The mean bond length averages each kind of bond's median. The formation energy is from the elements' crystals and molecules, with no correction. The electrons' responses are plain r²SCAN's. The spectrum is of independent electrons on a finer mesh, with the empty bands raised by HSE06's shift. Tauc's line is fitted where α is 100,000 to 400,000 per cm. The index is at 1550 nm, from that spectrum alone. The index leaves out the defects' absorption, below the Tauc gap or under 0.25 eV in r²SCAN. A nearly gapless cell's index can be a fifth from the others'.", "check_against_measurements": {"summary": "Against measurements on chalcogenide films and glasses, this method's mean error, and its root-mean-square error in a change, were: density 3% low and 4% (32 cases, and 1 with no value); Young's modulus 14% low and 20% (32 cases); index 7% high and 11% (18 cases); dielectric constant κ 4% high and 24% (8 cases, and 2 with no value); Tauc gap 22% low and 29% (27 cases). Over amorphous materials of all sorts, they were 1% high and 2% for 50 bond lengths, and 1% high and 13% for 53 coordination numbers. Between like materials the Tauc gap did no better than predicting no change. There were too few cases to judge dielectric constant κ. No formation energy or thermal conductivity was compared.", "properties": {"density": {"bar": "met", "least_change_taken_as_resolved": "10%"}, "Young's modulus": {"bar": "missed, with an error in a change of 20%, against a bar of 13% and 44% for predicting no change", "least_change_taken_as_resolved": "22%"}, "refractive index": {"bar": "missed, with an error in a change of 11%, against a bar of 3.5% and 22% for predicting no change", "least_change_taken_as_resolved": "13%"}, "mean bond length": {"bar": "missed, with an error in a change of 2.7% among films, against a bar of 2% and 22% for predicting no change", "least_change_taken_as_resolved": "4%"}, "mean coordination number": {"bar": "missed, with an error in a change of 13% (15% among films), against a bar of 10% and 69% for predicting no change", "least_change_taken_as_resolved": "17%"}}, "failed": {"Tauc gap, between like materials": "an error in a change of 29%, against a bar of 9% and 24% for predicting no change"}}, "remarks": ["Tauc's line is fitted to the cells' mean r²SCAN spectrum of independent electrons, raised by that much, where α is 100,000 to 400,000 cm⁻¹."], "density_g_per_cm3": {"mean": 4.26, "standard_error": 0.025, "cells": 6}, "youngs_modulus_gpa": {"mean": 15.604, "standard_error": 0.448, "cells": 6}, "refractive_index": {"mean": 2.589, "standard_error": 0.04, "cells": 4}, "tauc_gap_ev": {"mean": 1.49, "standard_error": 0.076, "cells": 4}, "mean_coordination": {"mean": 2.437, "standard_error": 0.006, "cells": 6}, "mean_bond_length_angstrom": {"mean": 2.382, "standard_error": 0.001, "cells": 6}, "formation_energy_ev_per_atom": {"mean": -0.136, "standard_error": 0.002, "cells": 6}, "neighbours": {"Ga": {"Se": {"number": 4.0, "median_distance_angstrom": 2.417}}, "Ge": {"Se": {"number": 4.0, "median_distance_angstrom": 2.38}}, "Se": {"Ga": {"number": 0.395, "median_distance_angstrom": 2.417}, "Ge": {"number": 0.543, "median_distance_angstrom": 2.38}, "Se": {"number": 1.132, "median_distance_angstrom": 2.359}}}, "spectrum": {"note": "Near and below the gap it includes the defect states that so fast a quench leaves.", "photon_energy_ev": [0.5, 1.0, 1.5, 2.0, 2.5, 3.0, 3.5, 4.0, 4.5], "epsilon_2": [0.0, 2.937, 1.031, 1.293, 3.534, 5.443, 6.372, 6.586, 6.274]}, "notes_on_the_results": {"remarks": ["Cell 1 gave no response to a field. Its ε∞ was very uneven or far too large, as a level in the gap can make it, and is left out.", "Cell 2 gave no response to a field. Its gap in r²SCAN is under 0.25 eV, which is too narrow for a finite field.", "Cell 3 gave no response to a field. Its gap in r²SCAN is under 0.25 eV, which is too narrow for a finite field.", "Cell 4 gave no response to a field. Its gap in r²SCAN is under 0.25 eV, which is too narrow for a finite field.", "HSE06's highest filled and lowest empty levels at Γ, which may be a defect's, lie 0.66, 0.13, 0.34, 0.12 eV apart in the cells. It puts the six levels on each side of the gap 0.46 eV further apart, on average, than r²SCAN does.", "The cells' own indices are 2.703, 2.560, 2.565, 2.524, and those cells' mean density is 4.252 g/cm³."]}, "run_times": ["melt and quench on a learned NEP in LAMMPS, and an anneal on PET-MAD-S 1.6, 6 runs (100 atoms): 646 to 828 s each on 4 vCPUs (AMD EPYC).", "r²SCAN+rVV10 relaxation in VASP, 6 runs (100 atoms): 755 to 2,524 s each on 16 vCPUs (AMD EPYC, Intel Xeon).", "r²SCAN response to a field in VASP (100 atoms): 3,134 s on 16 vCPUs (AMD EPYC).", "r²SCAN+rVV10 force constants in VASP (100 atoms): 567 s on 16 vCPUs (Intel Xeon).", "r²SCAN+rVV10 elastic constants in VASP, 6 runs (100 atoms): 908 to 1,499 s each on 16 vCPUs (AMD EPYC, Intel Xeon).", "HSE06 levels in VASP, 4 runs (100 atoms): 271 to 1,438 s each on 16 vCPUs (AMD EPYC, Intel Xeon).", "r²SCAN optical spectrum in VASP, 4 runs (100 atoms): 510 to 625 s each on 16 vCPUs (AMD EPYC, Intel Xeon).", "r²SCAN response to a field in VASP, with no result, 3 runs: 99 to 123 s each on 16 vCPUs (AMD EPYC, Intel Xeon)."]}